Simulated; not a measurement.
{"film": "amorphous Ga–Zn oxide (Ga:Zn = 5:1)", "defect": "one added H", "method": "Plane-wave PAW DFT in VASP 6.6.1, with the potentials In_d, Ga_d_GW, Zn, O and H, at 450 eV, in a periodic amorphous cell of about 72 metal atoms, made self-consistent at the one k-point (¼, ¼, ¼). Each run begins with a rough one in PBEsol, which in a charged cell gives a BRMIX warning, as it starts from neutral atoms. Every run is a single point at a structure that r²SCAN relaxed in our DFT code, in a cell that a learned potential had quenched. A defect's structure is a minimum from a search about one site. It needn't be the lowest there, nor its charge the stable one. The cell has one defect for about 100 O, and a uniform background cancels any charge. Its O are matched to the perfect film's by the least movement, which also names any vacant site, and a distance from the defect is from the nearest of that site and its H. r²SCAN and LAK are meta-GGAs, and HSE06 is a screened hybrid. A quadrupole coupling, as NMR sees it, is C_Q = eQV_zz/h, where V_zz is the largest principal value in size of the electric field gradient at the nucleus, with the atoms at rest and no spin. η is that tensor's asymmetry, from 0 to 1, and near 1 the sign of C_Q means little. Q is 2.85783 for ²H, −25.58 for ¹⁷O, 772 for ¹¹⁵In, 107 for ⁷¹Ga and 122 for ⁶⁷Zn, in mb (Pyykkö, Mol. Phys. 116, 1328, 2018), the last good to 8%. The cores are frozen, so their polarisation is left out. The atoms described are any H, any hydroxyl's O, the nearest metal to any H on metal and, where electrons are trapped, the nearby metal or pair of metals whose spheres gain most s electrons in r²SCAN. Beside an H, those must also match the metals that hold the electrons in our DFT code. If that leaves no O or no metal, the most changed one is added, which is that within 4 Å whose 1s level the defect moves most, up or down. In, Ga and Zn count as bonded to O within 2.65, 2.35 and 2.5 Å, and to H within 2.45, 2.2 and 2.25, and H to O within 1.3.", "film's_making": "The film is modelled by 8 cubic, periodic and stoichiometric cells of 174 atoms, with no surface and no hydrogen of their own. A learned potential cooled each from a melt, at 10 K/ps from 1,900 to 700 K, at no pressure. r²SCAN relaxed the cells to zero pressure, though a cube keeps a shear stress of about 1 GPa, and aged them: it put a vacancy (neutral, and +2) or a proton at each O, or a hydride beside each metal atom, relaxed, undid that and relaxed again, and kept any form that was over 0.04 eV lower with no O–O or metal–metal bond. A wider search can still find lower ones. A sputtered or ALD film isn't made so, and its structure may differ.", "known_errors": "Against PySCF's r²SCAN with all electrons in 11 small molecules, the gradients at In, Ga and Zn were on average 10 to 12% too small with the usual potentials, and 2 to 4% with semicore ones, which free the next s and p shells. With either they were about 4% too small at O, and 3% too large at H. In four cells of amorphous InGaZnO₄, semicore potentials raised In's by 10%, Ga's by 9% and Zn's by 4%. No value here is corrected for that. In five defects' cells with the usual potentials, a cutoff of 600 eV or four k-points moved an element's in r²SCAN by under 1% on average. No larger cell was tried, and no second code has repeated a film.", "lab_check": "Against seven measured couplings of Zn, Ga and O in crystalline oxides and hydroxides, r²SCAN's median miss was 20%, which misses our bar of 15%, LAK's 20% and HSE06's 18%. r²SCAN's were 20 to 26% too small at three Ga, 43% at the one Zn, and up to 17% too large at three O. With semicore potentials, which we tried afterwards, its median miss was 18%. We found none at In or H, or in a film.", "series": "Quadrupole couplings: added H atoms in amorphous Ga–Zn oxide (Ga:Zn = 5:1)", "cell": {"name": "cell 1, site 151", "atoms_with_no_defect": "Ga60 Zn12 O102", "side_Å": 12.77, "film's_density_g/cm³": 5.2}, "charge": "−1", "hydrogen_is": "H on metal", "atoms_within_4_Å_of_the_defect_or_described_below,_by_their_numbers_in_this_cell,_xyz_in_Å": "H 174: 0.00 0.00 0.00; Ga 48: 0.17 -0.07 -1.55; Ga 57: -0.78 2.42 -0.09; O 87: -0.97 1.52 -1.80; O 158: 0.09 -1.97 -1.67; O 155: 1.04 2.40 0.03; O 121: 0.81 -2.32 1.11; O 93: -1.98 1.63 0.96; O 89: 0.75 0.18 2.65; Ga 35: 1.58 1.61 1.61; O 151: 1.94 0.34 -2.11; O 168: 2.72 0.17 1.06; Ga 4: 1.90 -1.16 2.02; Ga 54: 0.82 -3.17 -0.52; Zn 62: 3.41 0.23 -0.76; Zn 69: 2.01 2.41 -1.69; O 171: -3.44 -0.93 0.31; Ga 18: -3.47 0.92 0.31; O 120: -0.05 2.69 2.43; O 88: 0.01 -0.48 -3.59; Zn 60: -0.58 -2.74 2.40; Ga 8: -0.45 1.23 3.50", "about_this_form": ["This form came from a search for H on metal, which usually isn't the lowest at this charge: in r²SCAN a hydroxyl beside a metal–metal bond is often lower."], "nuclei": [{"nucleus": "²H of atom 174", "is": "an H on metal", "neighbours_(and_how_many_O_each_metal_has)": "Ga at 1.56 Å (4 O); nearest O at 2.55 and 2.58 Å", "C_Q_MHz": {"r²SCAN": 0.072, "LAK": 0.075, "HSE06": 0.073}, "η": {"r²SCAN": 0.09, "LAK": 0.09, "HSE06": 0.08}}, {"nucleus": "¹⁷O of atom 158", "is": "the most changed O within 4 Å", "neighbours_(and_how_many_O_each_metal_has)": "Ga at 1.82 Å (4 O), Ga at 1.84 Å (5 O), Ga at 1.90 Å (4 O)", "from_the_defect_Å": 2.58, "in_the_perfect_film": "Ga at 1.86 Å (4 O), Ga at 1.87 Å (5 O), Ga at 1.93 Å (5 O)", "moved_from_there_Å": 0.41, "in_the_perfect_film_in_r²SCAN": {"C_Q_MHz": 6.18, "η": 0.36}, "C_Q_MHz": {"r²SCAN": 5.53, "LAK": 5.14, "HSE06": 5.73}, "η": {"r²SCAN": 0.34, "LAK": 0.34, "HSE06": 0.34}}, {"nucleus": "⁷¹Ga of atom 48", "is": "the nearest metal to an H on metal", "neighbours": "O at 1.90, 1.90, 1.97 and 2.09 Å; H at 1.56 Å; nearest metal Ga at 2.92 Å", "from_the_defect_Å": 1.56, "in_the_perfect_film": "O at 1.83, 1.87, 1.90, 2.00 and 2.18 Å; nearest metal Zn at 2.88 Å", "moved_from_there_Å": 0.28, "in_the_perfect_film_in_r²SCAN": {"C_Q_MHz": 23.1, "η": 0.83}, "C_Q_MHz": {"r²SCAN": -27.3, "LAK": -27.1, "HSE06": -28.2}, "η": {"r²SCAN": 0.66, "LAK": 0.66, "HSE06": 0.65}}], "other_atoms_within_4_Å": {"columns": "the atom (and its neighbours), its distance from the defect in Å, C_Q in MHz in the perfect film in r²SCAN, the same here in r²SCAN, LAK and HSE06, and η here in r²SCAN", "rows": ["Ga 57 (4 O, was 5 O) 2.55 24.3 -27.7 -27.8 -28.8 0.43", "O 87 (Ga3) 2.55 -5.42 4.86 4.49 5.07 0.65", "O 155 (Ga2Zn, was Ga3Zn) 2.62 2.58 4.99 4.68 5.14 0.42", "O 121 (Ga2Zn) 2.70 5.83 6.37 6.04 6.51 0.52", "O 93 (Ga2) 2.74 5.57 -5.26 -4.94 -5.46 0.92", "O 89 (Ga3) 2.76 5.76 5.39 5.09 5.56 0.83", "Ga 35 (5 O) 2.77 14.9 -13.8 -13.9 -14.3 0.91", "O 151 (Ga2Zn2) 2.88 2.40 2.28 2.17 2.42 0.97", "O 168 (Ga2Zn) 2.93 3.04 4.11 3.83 4.25 0.54", "Ga 4 (4 O, was 5 O) 3.00 12.8 17.9 17.9 18.4 0.82", "Ga 54 (4 O) 3.31 10.0 -7.1 -7.0 -7.2 0.90", "Zn 62 (4 O) 3.50 -29.5 -18.3 -18.6 -19.0 0.99", "Zn 69 (5 O) 3.57 27.8 -8.7 -8.8 -8.8 0.84", "O 171 (Ga2Zn) 3.58 6.01 6.04 5.66 6.22 0.55", "Ga 18 (4 O) 3.60 -18.2 -17.0 -16.9 -17.8 0.20", "O 120 (Ga3) 3.62 5.33 4.61 4.40 4.73 0.76", "O 88 (Ga4) 3.63 1.60 2.27 2.09 2.40 0.53", "Zn 60 (4 O) 3.69 36.2 26.9 27.4 27.3 0.58", "Ga 8 (4 O) 3.74 -20.0 -17.9 -18.0 -18.7 0.38"]}, "run_times": ["r²SCAN ground state, with core levels and field gradients, in VASP, 2 runs (174 to 175 atoms): 551 to 626 s each on 16 vCPUs (AMD EPYC, Intel Xeon).", "LAK ground state, with core levels and field gradients, in VASP (175 atoms): 762 s on 16 vCPUs (AMD EPYC).", "HSE06 ground state, with core levels and field gradients, in VASP (175 atoms): 3,702 s on 16 vCPUs (Intel Xeon)."]}